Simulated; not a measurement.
{"formula": "HgMnTiI6", "space_group": "P312", "property": "band gap", "method": {"name": "HSE06, without phonons or spin–orbit coupling", "program": "dft", "known_error": "In our tests on 44 magnetic insulators of 3d metals, HSE06 missed the measured gap, mostly an edge of absorption, by 0.7 eV on average, and was usually too wide."}, "notes": ["Whether the gap is direct is judged in the zone of the magnetic cell, which is twice as large as the crystal's primitive cell and folds its bands.", "Spin–orbit coupling, which is left out, may narrow or close this gap.", "In our tests on 207 iodides, it took 0.2 eV off the gap in the median, and up to 0.5.", "HSE06 can hold up moments and open a false gap in a compound that is really a metal, as many with one d electron or a mixed valence are.", "HSE06 with spin–orbit coupling isn't set up here for magnets.", "The remaining notes are on the crystal's structure and ground state.", "r²SCAN+U+rVV10 can choose the wrong magnetic order, or give one to a crystal that really has none."], "caution": "The crystal's structure or ground state is in some doubt; see the notes after the results.", "values": {"band_gap_eV": 0.16, "gap_type": "indirect", "least_direct_gap_eV": 0.23, "band_gap_with_spin_orbit_eV": null, "sizes_of_the_largest_moments_within_atomic_spheres_μB": {"Mn": 4.59, "Ti": 1.58}}, "structure": {"cell": {"a": 7.311, "c": 6.692}, "sites": [["Hg", "1a", 0, 0, 0], ["Mn", "1d", "1/3", "2/3", 0.5], ["Ti", "1f", "2/3", "1/3", 0.5], ["I", "6l", 0.3492, -0.0013, 0.7463]], "relaxed_in": "r²SCAN+U+rVV10 (U = 1.7 eV on Mn and 1.4 eV on Ti)", "starting_structure": "a calculated one from the Alexandria database"}, "ground_state": {"method": "r²SCAN+U+rVV10", "program": "dft", "energy_above_hull_meV_per_atom": 102, "band_gap_eV": 0.0, "band_gap_with_spin_orbit_eV": 0.0, "magnetic_order": "antiferromagnetic"}, "notes_on_the_results": {"notes": ["The remaining notes are on the crystal's structure and ground state.", "The crystal's relaxation moved far from the starting structure.", "The crystal's strongest bonds, judged by their lengths, formed layers before its relaxation, and now form a three-dimensional network.", "In its magnetic order, a distortion strains the crystal by up to 0.5% and shifts atoms by up to 0.02 Å, which is averaged out in the structure that is given.", "The crystal comes out as a metal with its U, which suits insulators: a U favours moments, and an order of charges or orbitals that would open a gap can be missed."]}, "run_times": {"this_property": ["HSE06 single point with band energies, 3 runs (18 atoms, 30 k-points, spin-polarised): from 2.4 min to 3.2 min (both of those: bands at 4 k-points) on 32 vCPUs, summing to 8.4 min.", "PBEsol+U single point, 2 runs (18 atoms, 6 k-points, spin-polarised): 9 to 12 s each on 4 vCPUs (AMD EPYC).", "PBEsol+U search for the lowest filling of the orbitals (18 atoms, 6 k-points, spin-polarised, light settings): 2.0 min on 4 vCPUs (AMD EPYC).", "Together these used 4.7 vCPU-hours."]}}